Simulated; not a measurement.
{"formula": "K2PdWS4", "space_group": "Fddd", "property": "orbital make-up of the electronic states", "method": {"name": "r²SCAN+rVV10, with Löwdin's projections of the states", "program": "our DFT code", "known_error": "In our tests on 61 crystals, our DFT code and VASP agreed within 0.05 eV on a centre and 1 point on a share nine times in ten, but another choice of orbitals often changes a share by 10 to 60% of itself, and typically moves a centre by 0.1 eV, or by 0.3 for an early metal's d and 0.7 for a metal's p."}, "notes": ["Our DFT code projects the states on free atoms' orbitals, made orthogonal by Löwdin's method, and our own script averages over energy, so counts and shares are approximate.", "A shell's centre is the mean energy of the middle 80% of its filled states, over all its element's atoms, and its marks are the means around their 10% and 90% points. Its count includes its share of the bonds, so a formally empty shell has one too.", "Energies are from the valence-band top, and states are counted down to −12 eV, or −17 for K 3p, W 5d and S 3p. A shell may have gaps between its marks, so its centre is a mean and needn't be a level. Weight in a distant band can pull a mark far out, and the centre too.", "The shares of the highest filled and the lowest empty state are means over any states that are degenerate with them. Those within 0.3 eV can differ, since a flatter band nearby can outweigh that state.", "The rest of the states lies in shells that aren't named, such as most elements' outer s, or in no orbital, as between the atoms. Most metals' empty p shells aren't projected on, so their neighbours' counts and shares take in part of that weight.", "These states are calculated without spin–orbit coupling, which would split W 5d."], "caution": "The crystal's structure or ground state is in some doubt; see the notes after the results.", "structure": {"origin_choice": 2, "cell": {"a": 5.555, "b": 12.818, "c": 22.887}, "sites": [["K", "16g", 0.125, 0.125, 0.3027], ["Pd", "8a", 0.125, 0.125, 0.125], ["W", "8b", 0.125, 0.125, 0.625], ["S", "32h", 0.0981, 0.271, 0.8183]], "relaxed_in": "r²SCAN+rVV10", "starting_structure": "a calculated one from the Alexandria database"}, "values": {"filled_shells": {"K 3p": {"electrons_per_atom": 6.0, "centre_eV": -14.39, "lower_mark_eV": -14.5, "upper_mark_eV": -14.1}, "Pd 4d": {"electrons_per_atom": 9.1, "centre_eV": -2.63, "lower_mark_eV": -4.9, "upper_mark_eV": -0.6}, "W 5d": {"electrons_per_atom": 4.8, "centre_eV": null, "lower_mark_eV": null, "upper_mark_eV": -1.5}, "S 3p": {"electrons_per_atom": 4.6, "centre_eV": -3.55, "lower_mark_eV": -5.2, "upper_mark_eV": -0.9}}, "shares_within_0.3_eV_of_the_valence_band_top_percent": {"S 3p": 60, "Pd 4d": 31, "W 5d": 6, "the rest": 3}, "shares_within_0.3_eV_of_the_conduction_band_bottom_percent": {"W 5d": 54, "S 3p": 32, "Pd 4d": 2, "the rest": 12}, "shares_of_the_highest_filled_state_percent": {"S 3p": 64, "Pd 4d": 28, "W 5d": 6, "the rest": 2}, "shares_of_the_lowest_empty_state_percent": {"W 5d": 51, "S 3p": 26, "Pd 4d": 4, "the rest": 19}}, "ground_state": {"method": "r²SCAN+rVV10", "program": "our DFT code", "energy_above_hull_meV_per_atom": 40, "magnetic_order": "none"}, "notes_on_the_results": {"notes": ["Part of W 5d lies far down, among the s bands, which pull its lower mark down to −9.0 eV, and can pull its centre too, which comes out at −4.12 eV, so neither is given as a value.", "The highest energy at which K 3p holds most of the states is −14.28 eV, and the next band begins 0.15 eV above that.", "The remaining notes are on the crystal's structure and ground state.", "At its size, the gap in r²SCAN+rVV10 is typically 20 to 40% too narrow, by our tests, and can be under half the real one."]}, "run_times": {"this_property": ["Our DFT code, r²SCAN+rVV10 single point with density of states (16 atoms, 6×6×6 k-mesh, 11×11×11 k-mesh for the density of states): 75 s on 16 vCPUs (Intel Xeon)."]}}